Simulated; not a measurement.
{"formula": "SnSb", "space_group": "I4mm", "property": "optical response and colour of a metal", "method": {"name": "r²SCAN+rVV10", "program": "dft", "known_error": "In our tests on 21 metals, its reflectance near 633 nm missed the measured one by 4 percentage points in the median, but by 19 to 28 in copper, TiN and AuAl₂, and in an earlier test by 38 in VN."}, "notes": ["The spectrum is that of independent particles, without local fields or spin–orbit coupling. The free electrons' damping isn't calculated, but taken as 0.1 eV. The transitions between bands are smeared by 0.1 eV, and their lifetimes, which would smooth peaks and dips, are left out.", "The lowest plasmon is taken as the first energy at which ε₁ rises through zero with an ε₂ under 2, or under 5 if that zero is sharp. The strongest peak of energy loss can lie far higher. Over 8 eV ε₁ often grazes zero, so the plasmon can be many eV wide, and another zero could have counted. Its energy hasn't been tested against measurement."], "structure": {"cell": {"a": 4.216, "c": 6.707}, "sites": [["Sn", "2a", 0, 0, 0], ["Sb", "2a", 0, 0, 0.4291]], "relaxed_in": "r²SCAN+rVV10", "starting_structure": "a guess, made by putting other elements into another crystal's structure, and relaxing or resizing it with learned potentials"}, "values": {"unscreened_plasma_energy_of_free_electrons_eV": 7.01, "least_unscreened_plasma_energy_over_polarisations_eV": 2.75, "polarisation_of_plasmon_and_onset": "across c", "lowest_plasmon_eV": 14.57, "interband_onset_eV": 0.68, "reflectance_percent": {"450 nm": 72, "550 nm": 70, "633 nm": 70, "650 nm": 69}, "permittivity_at_633_nm": {"ε1": -10, "ε2": 27}, "interband_ε2": {"0.5 eV": 0.04, "0.75 eV": 2.8, "1 eV": 20, "1.25 eV": 19, "1.5 eV": 25, "2 eV": 25, "3 eV": 18, "5 eV": 7.2}, "plasmonic_quality_−ε1/ε2_at_633_nm": 0.39, "colour_CIELAB": {"L*": 87, "a*": 0, "b*": -2, "C*": 2}, "sunlight_absorbed_by_an_opaque_piece_percent": 33, "daylight_through_a_10_nm_film_percent": 12, "width_of_hyperbolic_range_eV": 0.39, "absorption_of_a_small_sphere_in_water_um2_per_um3": {"400 to 700 nm": 7.4, "700 to 1350 nm": 2.9}, "mean_interband_ε2_from_800_to_2500_nm": 14}, "ground_state": {"method": "r²SCAN+rVV10", "program": "dft", "energy_above_hull_meV_per_atom": 0, "magnetic_order": "none"}, "notes_on_the_results": {"notes": ["A reflectance is a flat surface's at normal incidence, and the colour is that of its mirror reflection in daylight. They and ε are means over polarisations. The film is free-standing, and the sunlight is AM1.5G. The sphere is far smaller than the wavelength, and a value for a range is a mean over photon energy.", "The crystal is so anisotropic that the film is calculated from the whole tensor of ε, and not from its mean. The film's value is the daylight that passes through flat grains which are much wider than the wavelength, averaged over all their orientations, for unpolarised light that falls face on. A single crystal 10 nm thick would pass 10 to 13%, depending on its orientation. A film whose grains are far smaller than its thickness would pass 13%, by Bruggeman's effective medium. We haven't tested either model of the grains against a measured film, and grains of a size between them can give a value outside both.", "The free electrons' plasma energy is 7.01 eV (8.4 across c and 2.7 along c). The plasmon is given for light polarised across c, where the crystal conducts best. That polarisation's ε₁ first rises through zero at 1.51 eV, but with an ε₂ of 35 that is too damped to count as a plasmon. The lowest zero that is sharp, or has little loss, is the plasmon at 14.57 eV. By axis, the lowest plasmons are: none under 8 eV (a zero at 1.51 eV is too damped) across c and 0.56 eV along c.", "Up to 8 eV, the mean ε₂ of the transitions between bands has local peaks of 42 at 1.7 eV and 7.2 at 5.0 eV. For light polarised across c, the ε₂ of the transitions between bands first reaches 1 at 0.68 eV. A clear window, in which it stays under 1 just above the plasmon, is looked for only where the plasmon lies under 5 eV.", "At 633 nm, by axis, ε is −30 + 31i across c and 28 + 18i along c. Depending on the polarisation, it reflects 79% across c and 51% along c, a contrast of 28 points.", "Between 0.5 and 5 eV, a small sphere of it in water absorbs with its most prominent peak at 4.24 eV, where its cross-section for each volume is 85 μm² per μm³ and ε is −3.8 + 4.4i for the polarisation that absorbs most. The sphere's plasmon needs ε₁ near −3.5 and a small ε₂.", "From 0.60 eV to 0.99 eV the crystal is hyperbolic: ε₁ is negative for one polarisation and positive for another, and in both larger in size than ε₂. The loss matters least at 0.76 eV, where ε is −77 + 19i across c and 14 + 3.6i along c. Its lower end is set by the positive ε₁, and just beyond it ε is 2.9 + 3.8i along c. Its upper end is set by the negative ε₁, and just beyond it ε is −33 + 34i across c."]}, "run_times": {"this_property": ["r²SCAN+rVV10 single point with independent-particle optics (2 atoms, 10×10×10 k-mesh, 32 bands, k·p interpolation between the k-points): 24 s on 4 vCPUs (AMD EPYC)."]}}